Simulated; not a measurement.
{"formula": "Mg2Ti3O8", "space_group": "P6_3mc", "property": "Seebeck coefficient against doping and temperature", "of": {"carriers": "electrons"}, "method": {"name": "Boltzmann equation at a constant relaxation time, on HSE06's bands with spin–orbit coupling, as our own script fitted them to its levels and r²SCAN's", "program": "The DFT code and BoltzTraP2 26.3.1", "known_error": "In our only tests with gaps over 1 eV in r²SCAN, on three oxides and TiCoSb, whose gaps reach 2.2 eV, it fell short of all 14 measured coefficients, typically by a third. Our checks add no k-points between the lines that a note describes, so a value can occasionally be off by several times what they show, above all where many bands cross near an edge, as in a supercell."}, "notes": ["Each mass is that of one parabolic band with as many electrons and the same conductivity or Seebeck coefficient.", "While one sign of carrier conducts, the coefficient depends on how the relaxation time changes with energy, and not on its length. The second set of values has scattering in proportion to the density of states, which in doped crystals missed measurements by more, nearly always falling short, and sometimes had the wrong sign.", "Doping only moves the Fermi level in the static crystal's bands, which is crude at 10²¹ per cm³. Phonon drag and polarons are left out, and whether the crystal can be so doped or so heated isn't calculated.", "The remaining notes are on the crystal's structure and ground state.", "In a wide-gap oxide of Ti, V, Nb, Ta, Mo or W, the gap in r²SCAN is typically 0 to 15% below the measured edge of absorption, by our tests."], "caution": "Some of these results are doubtful; see the notes after them.", "structure": {"cell": {"a": 5.915, "c": 9.341}, "sites": [["Mg", "2b", "1/3", "2/3", 0], ["Mg", "2b", "1/3", "2/3", 0.3931], ["Ti", "6c", 0.1628, 0.8372, 0.6726], ["O", "2a", 0, 0, 0.0649], ["O", "2b", "1/3", "2/3", 0.7856], ["O", "6c", 0.1634, 0.8366, 0.2713], ["O", "6c", 0.4811, 0.5189, 0.5503]], "relaxed_in": "r²SCAN", "starting_structure": "a calculated one from the Materials Project"}, "values": {"net_doping_per_cm3": [1e+18, 1e+19, 1e+20, 1e+21], "seebeck_coefficient_microvolt_per_K": {"300 K": [-736, -538, -341, -150], "600 K": [-804, -606, -408, -211], "900 K": [-838, -640, -441, -243]}, "seebeck_coefficient_with_scattering_by_density_of_states_microvolt_per_K": {"300 K": [-699, -501, -306, -130], "600 K": [-777, -579, -381, -187], "900 K": [-818, -620, -422, -226]}, "seebeck_coefficient_by_axis_microvolt_per_K": {"a": {"300 K": [-737, -539, -342, -151], "600 K": [-805, -606, -408, -212], "900 K": [-838, -640, -441, -243]}, "c": {"300 K": [-638, -440, null, null], "600 K": [null, null, null, null], "900 K": [null, null, null, null]}}, "conductivity_over_relaxation_time_1e18_per_ohm_m_s": {"300 K": [0.01, 0.1, 1.0, 10], "600 K": [0.0093, 0.093, 0.93, 9.0], "900 K": [0.0082, 0.082, 0.82, 8.0]}, "conductivity_over_relaxation_time_by_axis_1e18_per_ohm_m_s": {"a": {"300 K": [0.015, 0.15, 1.5, 15], "600 K": [0.014, 0.14, 1.4, 13], "900 K": [0.012, 0.12, 1.2, 12]}, "c": {"300 K": [0.00032, 0.0032, null, null], "600 K": [null, null, null, null], "900 K": [null, null, null, null]}}, "fermi_level_above_the_conduction_band_bottom_eV": {"300 K": [-0.16, -0.1, -0.04, 0.04], "600 K": [-0.37, -0.25, -0.13, 0.0], "900 K": [-0.6, -0.42, -0.24, -0.05]}, "conductivity_mass_in_electron_masses": {"300 K": [2.7, 2.7, 2.7, 2.8], "600 K": [3.0, 3.0, 3.0, 3.1], "900 K": [3.4, 3.4, 3.4, 3.5]}, "seebeck_mass_in_electron_masses": {"300 K": [6.6, 6.6, 6.5, 6.1], "600 K": [5.5, 5.5, 5.5, 5.3], "900 K": [4.8, 4.8, 4.8, 4.6]}, "highest_power_factor_over_relaxation_time_1e10_W_per_m_K2_s": {"300 K": 23, "600 K": 40, "900 K": 47}, "doping_at_that_power_factor_per_cm3": {"300 K": 9e+20, "600 K": 1e+21, "900 K": 1e+21}, "seebeck_coefficient_at_that_power_factor_microvolt_per_K": {"300 K": -163, "600 K": -211, "900 K": -243}, "gap_of_these_bands_eV": 4.39}, "ground_state": {"method": "r²SCAN", "program": "dft", "energy_above_hull_meV_per_atom": 48, "magnetic_order": "none"}, "notes_on_the_results": {"notes": ["The bands are r²SCAN's, corrected by a fit to HSE06's own levels at 36 k-points. Near the edges the fit misses a point that is left out of it by about 3 meV, on average.", "The bands have a gap of 4.39 eV, against a gap of 3.17 eV in r²SCAN with spin–orbit coupling.", "Within 0.3 eV of their bottom, the conduction bands have minima at Γ (one valley, shared by 2 bands) and at A (one valley, shared by 2 bands, 0.02 eV higher). Valleys with a barrier of under 15 meV between them count as one. Where two bands cross, the interpolation can make the crossing look like a valley.", "The sums count the calculated bands' states within 1.2 eV of the band edges, with BoltzTraP2's limit on the Fermi function's argument (fd._FD_XMAX) set to 60. For the second set, our script finds the mean squared velocity at each energy in bins of 0.005 meV, on up to eight randomly shifted k-meshes.", "BoltzTraP2 interpolated the bands from 207 k-points that symmetry leaves distinct, and misses further points near the edges by about 2 meV. The crystal's lattice planes lie up to 9.3 Å apart, so each k-point near a band edge was put on a line of 16 across the zone, at right angles to those planes. As a check, the sums were repeated with lines of half as many, and with a Fourier series that is smoother from one line to the next, each time with other random shifts. That changes the given tables of Seebeck coefficients and conductivities by 4% or less, with a coefficient's size taken as at least 86 μV/K and at most 500. The values along an axis are null wherever it conducts under 2% as well as the best, since the fit's errors of a few meV can exceed the bands' own dispersion along it.", "The values without an axis are for grains of all orientations side by side. It can conduct under 5% as well along c as it does at best, so the coefficient there is of little use.", "The highest power factor is sought among the dopings of 10¹⁷ to 10²¹ per cm³ that give the coefficient the carriers' own sign, and leave the Fermi level within 0.5 eV of the gap. At 600 and 900 K it is still rising at one of those limits.", "The remaining notes are on the crystal's structure and ground state.", "Learned potentials relaxed some other structures of this formula and put them higher, and DFT didn't calculate them, so one may still be lower."]}, "run_times": {"this_property": ["r²SCAN+SOC single point with band energies, 5 runs (26 atoms, 48 k-points): from 17 s (bands at 6 k-points) to 49 s (bands at 49 k-points) on 16 vCPUs (AMD EPYC), summing to 2.7 min.", "Gaussian-process model of a hybrid's correction to the bands, 3 runs: 1 to 2 s each on 4 vCPUs (AMD EPYC), summing to 5 s.", "HSE06+SOC single point with band energies, 5 runs (26 atoms, 18 k-points, bands at 6 k-points, light settings): 2.0 to 3.1 min each on 32 vCPUs (AMD EPYC), summing to 13 min.", "r²SCAN+SOC single point with band energies, 2 runs (26 atoms, 48 k-points, bands at 63 k-points): 2.3 to 2.4 min each on 16 vCPUs (Intel Xeon).", "BoltzTraP2, band interpolation and Boltzmann transport, 3 runs (26 atoms, 54 bands): from 55 s to 57 s (both of those: 207 irreducible k-points) on 4 vCPUs (Intel Xeon), summing to 2.8 min.", "BoltzTraP2, band interpolation and search for valleys (26 atoms, 54 bands, 87 irreducible k-points): 3 s on 4 vCPUs (Intel Xeon).", "Together these used 9.0 vCPU-hours."]}}